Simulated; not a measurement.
{"material": "amorphous Er₀.₆Al₀.₄O₁.₅ on 4H-SiC", "family": "amorphous insulators on GaN and silicon carbide", "design": {"channel": "4H-SiC", "host": "Er", "guest": "Al", "share": 0.4, "nitrogen": 0}, "what": "one periodic stack of amorphous Er₀.₆Al₀.₄O₁.₅ and 4H-SiC(0001), with two interfaces", "formula": "Al16Er24C120H24O72Si120", "method": "Quenched from the melt with the learned potential PET-MAD, and partly relaxed in r²SCAN (our DFT code) with the channel's inner planes held. The barriers use this stack's line-up, HSE06 edges for the channel, and dielectric-dependent PBE0 edges for the vibrating glass. The channel is two mirrored halves, whose backs are capped with hydrogen and face each other across a gap.", "check_against_measurements": {"summary": "Barriers for holes were compared with 18 photoemission values from three groups, mostly of simple oxides on GaN. A change of insulator within one group's values was 0.63 eV off, against 1.03 eV for predicting no change, but among the metal oxides alone it was hardly better than predicting no change. Barriers for electrons failed the same check (1.6 eV off, no better than no change), and oxynitrides, the interface's own dipole and the other properties are unchecked.", "properties": {"barrier for holes": {"bar": "missed, with an error in a change of 0.63 eV, where 0.5 was allowed and predicting no change gives 1.03", "least_change_taken_as_resolved": "0.65 eV"}}, "failed": {"barrier for electrons": "an error in a change of 1.63 eV, against a bar of 0.50 and 1.60 for predicting no change"}}, "known_limit": "Against 12 measured cases on GaN and SiC, ten of this method's conduction edges were within about 0.8 eV, as often high as low. MgO's was about 3 eV too low, and that of an oxide of Al and Ti 1.5 eV too high. So a change in the barrier for electrons between insulators was no better than predicting none. Where our DFT code holds a lanthanide's 4f shell in the core, it uses pslibrary's PAW files with an added f projector. That projector was set by agreement with VASP, so a repeat in VASP isn't wholly independent.", "caveats": ["The learned potential treated Er as Y. DFT has Er with its 4f shell in the core, so the edges leave out any 4f levels.", "By our own rule, a cell is partly crystallised if its cations' strongest Bragg peak is over half a perfect crystal's. Glassy ones have 0.15 to 0.4 of it, and some lie between.", "The hybrid's gaps of these glasses can miss those of real films by about 2 eV either way. Silica's is 9.9 eV against a measured 8.9 (Afanas'ev and Stesmans, 2000), and MgO's barriers on GaN are 2.3 eV for holes and 0.1 for electrons, against a measured 1.2 and 2.8 (Supardan and colleagues, 2019)."], "quench_ps": 13.8, "partly_crystallised": false, "strongest_bragg_peak_of_the_cations": 0.189, "barriers_ev": {"electrons": 0.49, "holes": 2.714}, "r2scan_gap_at_one_k_point_ev": 2.66, "largest_force_left_ev_angstrom": 0.073, "structure_from_learned_potential": {"lattice_angstrom": [[9.228, 5.328, 0.0], [-9.228, 5.328, 0.0], [0.0, 0.0, 45.402]], "sites_fractional": [["Si", 0.0063, 0.5079, 0.6027], ["Si", 0.1742, 0.8337, 0.6046], ["Si", 0.9999, 0.0003, 0.6049], ["Si", 0.1641, 0.3362, 0.6048], ["Si", 0.3366, 0.6704, 0.6031], ["Si", 0.3385, 0.1686, 0.6044], ["Si", 0.5033, 0.5038, 0.6032], ["Si", 0.6664, 0.8334, 0.6028], ["Si", 0.5028, 0.0021, 0.604], ["Si", 0.6675, 0.3349, 0.6043], ["Si", 0.8366, 0.6696, 0.6034], ["Si", 0.8316, 0.1646, 0.6027], ["C", 0.1717, 0.67, 0.5888], ["C", 0.3359, 0.0016, 0.5903], ["C", 0.1682, 0.1685, 0.5917], ["C", 0.3341, 0.5013, 0.5903], ["C", 0.502, 0.8365, 0.5892], ["C", 0.5021, 0.3362, 0.5899], ["C", 0.6698, 0.6685, 0.5894], ["C", 0.8345, 0.9994, 0.5896], ["C", 0.6667, 0.1684, 0.5898], ["C", 0.8348, 0.502, 0.5904], ["C", 0.0055, 0.8354, 0.5909], ["C", 0.9989, 0.3355, 0.59], ["Si", 0.1677, 0.6674, 0.5477], ["Si", 0.3335, 0.0001, 0.5484], ["Si", 0.1669, 0.1669, 0.549], ["Si", 0.3332, 0.5, 0.5484], ["Si", 0.5002, 0.8342, 0.5479], ["Si", 0.5002, 0.3338, 0.5483], ["Si", 0.6672, 0.6669, 0.5479], ["Si", 0.8335, 0.9997, 0.5481], ["Si", 0.6662, 0.1669, 0.5482], ["Si", 0.8331, 0.5001, 0.5483], ["Si", 0.0013, 0.8339, 0.5486], ["Si", 0.9999, 0.3337, 0.5483], ["C", 0.1667, 0.5, 0.5344], ["C", 0.3333, 0.8333, 0.5344], ["C", 0.1667, 1.0, 0.5344], ["C", 0.3333, 0.3333, 0.5344], ["C", 0.5, 0.6667, 0.5344], ["C", 0.5, 0.1667, 0.5344], ["C", 0.6667, 0.5, 0.5344], ["C", 0.8333, 0.8333, 0.5344], ["C", 0.6667, 1.0, 0.5344], ["C", 0.8333, 0.3333, 0.5344], ["C", 0.0, 0.6667, 0.5344], ["C", 0.0, 0.1667, 0.5344], ["Si", 0.1667, 0.5, 0.4927], ["Si", 0.3333, 0.8333, 0.4927], ["Si", 0.1667, 1.0, 0.4927], ["Si", 0.3333, 0.3333, 0.4927], ["Si", 0.5, 0.6667, 0.4927], ["Si", 0.5, 0.1667, 0.4927], ["Si", 0.6667, 0.5, 0.4927], ["Si", 0.8333, 0.8333, 0.4927], ["Si", 0.6667, 1.0, 0.4927], ["Si", 0.8333, 0.3333, 0.4927], ["Si", 0.0, 0.6667, 0.4927], ["Si", 0.0, 0.1667, 0.4927], ["C", 0.1667, 0.6667, 0.4788], ["C", 0.3333, 0.0, 0.4788], ["C", 0.1667, 0.1667, 0.4788], ["C", 0.3333, 0.5, 0.4788], ["C", 0.5, 0.8333, 0.4788], ["C", 0.5, 0.3333, 0.4788], ["C", 0.6667, 0.6667, 0.4788], ["C", 0.8333, 0.0, 0.4788], ["C", 0.6667, 0.1667, 0.4788], ["C", 0.8333, 0.5, 0.4788], ["C", 0.0, 0.8333, 0.4788], ["C", 0.0, 0.3333, 0.4788], ["Si", 0.1667, 0.6667, 0.4372], ["Si", 0.3333, 0.0, 0.4372], ["Si", 0.1667, 0.1667, 0.4372], ["Si", 0.3333, 0.5, 0.4372], ["Si", 0.5, 0.8333, 0.4372], ["Si", 0.5, 0.3333, 0.4372], ["Si", 0.6667, 0.6667, 0.4372], ["Si", 0.8333, 0.0, 0.4372], ["Si", 0.6667, 0.1667, 0.4372], ["Si", 0.8333, 0.5, 0.4372], ["Si", 0.0, 0.8333, 0.4372], ["Si", 0.0, 0.3333, 0.4372], ["C", 1.0, 0.5, 0.4235], ["C", 0.1667, 0.8333, 0.4235], ["C", 0.0, 0.0, 0.4235], ["C", 0.1667, 0.3333, 0.4235], ["C", 0.3333, 0.6667, 0.4235], ["C", 0.3333, 0.1667, 0.4235], ["C", 0.5, 0.5, 0.4235], ["C", 0.6667, 0.8333, 0.4235], ["C", 0.5, 1.0, 0.4235], ["C", 0.6667, 0.3333, 0.4235], ["C", 0.8333, 0.6667, 0.4235], ["C", 0.8333, 0.1667, 0.4235], ["Si", 1.0, 0.5, 0.3818], ["Si", 0.1667, 0.8333, 0.3818], ["Si", 0.0, 0.0, 0.3818], ["Si", 0.1667, 0.3333, 0.3818], ["Si", 0.3333, 0.6667, 0.3818], ["Si", 0.3333, 0.1667, 0.3818], ["Si", 0.5, 0.5, 0.3818], ["Si", 0.6667, 0.8333, 0.3818], ["Si", 0.5, 1.0, 0.3818], ["Si", 0.6667, 0.3333, 0.3818], ["Si", 0.8333, 0.6667, 0.3818], ["Si", 0.8333, 0.1667, 0.3818], ["C", 0.1667, 0.6667, 0.3679], ["C", 0.3333, 0.0, 0.3679], ["C", 0.1667, 0.1667, 0.3679], ["C", 0.3333, 0.5, 0.3679], ["C", 0.5, 0.8333, 0.3679], ["C", 0.5, 0.3333, 0.3679], ["C", 0.6667, 0.6667, 0.3679], ["C", 0.8333, 0.0, 0.3679], ["C", 0.6667, 0.1667, 0.3679], ["C", 0.8333, 0.5, 0.3679], ["C", 0.0, 0.8333, 0.3679], ["C", 0.0, 0.3333, 0.3679], ["H", 0.1667, 0.6667, 0.3443], ["H", 0.3333, 0.0, 0.3443], ["H", 0.1667, 0.1667, 0.3443], ["H", 0.3333, 0.5, 0.3443], ["H", 0.5, 0.8333, 0.3443], ["H", 0.5, 0.3333, 0.3443], ["H", 0.6667, 0.6667, 0.3443], ["H", 0.8333, 0.0, 0.3443], ["H", 0.6667, 0.1667, 0.3443], ["H", 0.8333, 0.5, 0.3443], ["H", 0.0, 0.8333, 0.3443], ["H", 0.0, 0.3333, 0.3443], ["Si", 0.9944, 0.4978, 0.999], ["Si", 0.1644, 0.8308, 0.998], ["Si", 0.0002, 0.0049, 0.9987], ["Si", 0.1628, 0.3355, 0.002], ["Si", 0.338, 0.6727, 0.9992], ["Si", 0.3292, 0.1697, 0.0014], ["Si", 0.499, 0.5021, 0.0019], ["Si", 0.6668, 0.8347, 0.0002], ["Si", 0.4956, 0.0074, 0.0001], ["Si", 0.6644, 0.3372, 0.9978], ["Si", 0.8349, 0.673, 0.9989], ["Si", 0.826, 0.1634, 0.999], ["C", 0.1659, 0.6659, 0.0127], ["C", 0.3275, 0.0008, 0.0133], ["C", 0.1639, 0.1691, 0.0145], ["C", 0.3322, 0.5031, 0.0142], ["C", 0.5014, 0.8403, 0.0133], ["C", 0.4986, 0.3346, 0.0141], ["C", 0.666, 0.6681, 0.0139], ["C", 0.8328, 0.0011, 0.0134], ["C", 0.6648, 0.1711, 0.0132], ["C", 0.8306, 0.5029, 0.0125], ["C", 0.0014, 0.8376, 0.0128], ["C", 0.9939, 0.3311, 0.0134], ["Si", 0.1664, 0.6666, 0.0547], ["Si", 0.3319, 0.9996, 0.0553], ["Si", 0.1659, 0.1665, 0.0559], ["Si", 0.3331, 0.5008, 0.0558], ["Si", 0.5003, 0.8348, 0.0552], ["Si", 0.5003, 0.3335, 0.0556], ["Si", 0.667, 0.667, 0.0555], ["Si", 0.8334, 0.0003, 0.0552], ["Si", 0.6667, 0.1677, 0.0551], ["Si", 0.8328, 0.5005, 0.0547], ["Si", 0.0005, 0.8341, 0.0548], ["Si", 0.9985, 0.3327, 0.0553], ["C", 0.1667, 0.5, 0.0692], ["C", 0.3333, 0.8333, 0.0692], ["C", 0.1667, 1.0, 0.0692], ["C", 0.3333, 0.3333, 0.0692], ["C", 0.5, 0.6667, 0.0692], ["C", 0.5, 0.1667, 0.0692], ["C", 0.6667, 0.5, 0.0692], ["C", 0.8333, 0.8333, 0.0692], ["C", 0.6667, 1.0, 0.0692], ["C", 0.8333, 0.3333, 0.0692], ["C", 0.0, 0.6667, 0.0692], ["C", 0.0, 0.1667, 0.0692], ["Si", 0.1667, 0.5, 0.1109], ["Si", 0.3333, 0.8333, 0.1109], ["Si", 0.1667, 1.0, 0.1109], ["Si", 0.3333, 0.3333, 0.1109], ["Si", 0.5, 0.6667, 0.1109], ["Si", 0.5, 0.1667, 0.1109], ["Si", 0.6667, 0.5, 0.1109], ["Si", 0.8333, 0.8333, 0.1109], ["Si", 0.6667, 1.0, 0.1109], ["Si", 0.8333, 0.3333, 0.1109], ["Si", 0.0, 0.6667, 0.1109], ["Si", 0.0, 0.1667, 0.1109], ["C", 0.1667, 0.6667, 0.1248], ["C", 0.3333, 0.0, 0.1248], ["C", 0.1667, 0.1667, 0.1248], ["C", 0.3333, 0.5, 0.1248], ["C", 0.5, 0.8333, 0.1248], ["C", 0.5, 0.3333, 0.1248], ["C", 0.6667, 0.6667, 0.1248], ["C", 0.8333, 0.0, 0.1248], ["C", 0.6667, 0.1667, 0.1248], ["C", 0.8333, 0.5, 0.1248], ["C", 0.0, 0.8333, 0.1248], ["C", 0.0, 0.3333, 0.1248], ["Si", 0.1667, 0.6667, 0.1664], ["Si", 0.3333, 0.0, 0.1664], ["Si", 0.1667, 0.1667, 0.1664], ["Si", 0.3333, 0.5, 0.1664], ["Si", 0.5, 0.8333, 0.1664], ["Si", 0.5, 0.3333, 0.1664], ["Si", 0.6667, 0.6667, 0.1664], ["Si", 0.8333, 0.0, 0.1664], ["Si", 0.6667, 0.1667, 0.1664], ["Si", 0.8333, 0.5, 0.1664], ["Si", 0.0, 0.8333, 0.1664], ["Si", 0.0, 0.3333, 0.1664], ["C", 1.0, 0.5, 0.1801], ["C", 0.1667, 0.8333, 0.1801], ["C", 0.0, 0.0, 0.1801], ["C", 0.1667, 0.3333, 0.1801], ["C", 0.3333, 0.6667, 0.1801], ["C", 0.3333, 0.1667, 0.1801], ["C", 0.5, 0.5, 0.1801], ["C", 0.6667, 0.8333, 0.1801], ["C", 0.5, 1.0, 0.1801], ["C", 0.6667, 0.3333, 0.1801], ["C", 0.8333, 0.6667, 0.1801], ["C", 0.8333, 0.1667, 0.1801], ["Si", 1.0, 0.5, 0.2218], ["Si", 0.1667, 0.8333, 0.2218], ["Si", 0.0, 0.0, 0.2218], ["Si", 0.1667, 0.3333, 0.2218], ["Si", 0.3333, 0.6667, 0.2218], ["Si", 0.3333, 0.1667, 0.2218], ["Si", 0.5, 0.5, 0.2218], ["Si", 0.6667, 0.8333, 0.2218], ["Si", 0.5, 1.0, 0.2218], ["Si", 0.6667, 0.3333, 0.2218], ["Si", 0.8333, 0.6667, 0.2218], ["Si", 0.8333, 0.1667, 0.2218], ["C", 0.1667, 0.6667, 0.2357], ["C", 0.3333, 0.0, 0.2357], ["C", 0.1667, 0.1667, 0.2357], ["C", 0.3333, 0.5, 0.2357], ["C", 0.5, 0.8333, 0.2357], ["C", 0.5, 0.3333, 0.2357], ["C", 0.6667, 0.6667, 0.2357], ["C", 0.8333, 0.0, 0.2357], ["C", 0.6667, 0.1667, 0.2357], ["C", 0.8333, 0.5, 0.2357], ["C", 0.0, 0.8333, 0.2357], ["C", 0.0, 0.3333, 0.2357], ["H", 0.1667, 0.6667, 0.2593], ["H", 0.3333, 0.0, 0.2593], ["H", 0.1667, 0.1667, 0.2593], ["H", 0.3333, 0.5, 0.2593], ["H", 0.5, 0.8333, 0.2593], ["H", 0.5, 0.3333, 0.2593], ["H", 0.6667, 0.6667, 0.2593], ["H", 0.8333, 0.0, 0.2593], ["H", 0.6667, 0.1667, 0.2593], ["H", 0.8333, 0.5, 0.2593], ["H", 0.0, 0.8333, 0.2593], ["H", 0.0, 0.3333, 0.2593], ["Er", 0.6765, 0.8155, 0.8091], ["Er", 0.0757, 0.0266, 0.7764], ["O", 0.6605, 0.3313, 0.6405], ["O", 0.506, 0.3091, 0.6889], ["Er", 0.6853, 0.1783, 0.8566], ["O", 0.5087, 0.5193, 0.6398], ["O", 0.4222, 0.5399, 0.689], ["O", 0.7629, 0.7917, 0.6879], ["Er", 0.1674, 0.5986, 0.9365], ["Er", 0.7241, 0.9915, 0.677], ["Er", 0.4534, 0.0627, 0.7917], ["O", 0.4051, 0.8623, 0.7595], ["Er", 0.7952, 0.7654, 0.7367], ["Al", 0.9889, 0.7167, 0.7953], ["Al", 0.0774, 0.2668, 0.8312], ["O", 0.0092, 0.0208, 0.9624], ["O", 0.5617, 0.576, 0.8199], ["O", 0.1315, 0.2391, 0.8665], ["Er", 0.6987, 0.5111, 0.677], ["O", 0.9148, 0.2714, 0.8286], ["O", 0.6908, 0.0263, 0.7257], ["O", 0.6669, 0.8282, 0.964], ["O", 0.4975, 0.0429, 0.9026], ["O", 0.619, 0.8047, 0.9056], ["Al", 0.0558, 0.1647, 0.7217], ["O", 0.6479, 0.3328, 0.9618], ["O", 0.1435, 0.692, 0.896], ["O", 0.8687, 0.808, 0.7888], ["O", 0.4088, 0.7105, 0.8103], ["O", 0.4866, 0.0249, 0.9641], ["O", 0.987, 0.4837, 0.9634], ["O", 0.1943, 0.5688, 0.7619], ["Er", 0.3227, 0.8922, 0.8743], ["O", 0.0227, 0.5301, 0.6385], ["O", 0.2256, 0.4076, 0.8097], ["O", 0.4956, 0.8128, 0.6847], ["O", 0.8222, 0.1526, 0.6383], ["O", 0.488, 0.4945, 0.9648], ["O", 0.8435, 0.6968, 0.9046], ["Al", 0.2152, 0.4128, 0.7702], ["O", 0.213, 0.7098, 0.6925], ["Er", 0.9484, 0.5562, 0.7353], ["Al", 0.3592, 0.8502, 0.667], ["Al", 0.3869, 0.5522, 0.8281], ["O", 0.0398, 0.7788, 0.7533], ["O", 0.6409, 0.2655, 0.8105], ["O", 0.2993, 0.1026, 0.7635], ["Er", 0.9305, 0.3355, 0.6677], ["O", 0.5003, 0.0039, 0.6407], ["O", 0.352, 0.6851, 0.6393], ["Er", 0.9787, 0.1883, 0.9303], ["Er", 0.6591, 0.6591, 0.9336], ["O", 0.4671, 0.0186, 0.8392], ["O", 0.8687, 0.3279, 0.7376], ["Al", 0.3275, 0.3487, 0.9505], ["O", 0.8789, 0.525, 0.7858], ["O", 0.0771, 0.2399, 0.7584], ["O", 0.96, 0.1831, 0.6934], ["Al", 0.7676, 0.9392, 0.887], ["Er", 0.8209, 0.2773, 0.7855], ["Al", 0.4942, 0.6732, 0.6595], ["Er", 0.4828, 0.1908, 0.9328], ["O", 0.9386, 0.9911, 0.9039], ["O", 0.671, 0.0216, 0.7888], ["O", 0.7303, 0.3963, 0.8654], ["O", 0.0631, 0.1046, 0.8178], ["O", 0.0276, 0.8093, 0.6855], ["O", 0.8421, 0.6761, 0.6402], ["Er", 0.0268, 0.8653, 0.9313], ["O", 0.3804, 0.0091, 0.6876], ["O", 0.1805, 0.9668, 0.888], ["O", 0.1617, 0.8201, 0.9617], ["O", 0.9127, 0.5224, 0.6868], ["O", 0.3707, 0.4582, 0.75], ["O", 0.1537, 0.3402, 0.6406], ["Er", 0.4529, 0.3114, 0.7361], ["O", 0.8101, 0.1444, 0.9626], ["O", 0.6026, 0.7679, 0.754], ["O", 0.9835, 0.9869, 0.6409], ["Al", 0.2859, 0.7257, 0.7861], ["O", 0.1696, 0.3347, 0.9652], ["Er", 0.3109, 0.3186, 0.6686], ["O", 0.7893, 0.9181, 0.85], ["Al", 0.0649, 0.6747, 0.6675], ["O", 0.3517, 0.5319, 0.8651], ["O", 0.9256, 0.6863, 0.835], ["O", 0.3637, 0.3431, 0.9133], ["Al", 0.596, 0.9286, 0.7558], ["O", 0.1831, 0.7942, 0.8029], ["Al", 0.9082, 0.8353, 0.6635], ["Er", 0.708, 0.4879, 0.822], ["O", 0.3601, 0.1754, 0.6404], ["O", 0.3264, 0.1895, 0.9645], ["Al", 0.2562, 0.3878, 0.8882], ["O", 0.9867, 0.9831, 0.7317], ["O", 0.6869, 0.1974, 0.6851], ["O", 0.1351, 0.4046, 0.9121], ["O", 0.5835, 0.2011, 0.7505], ["Al", 0.5145, 0.1671, 0.6655], ["Er", 0.3829, 0.6531, 0.7238], ["Er", 0.6123, 0.966, 0.9359], ["O", 0.3557, 0.681, 0.9634], ["Al", 0.6994, 0.1954, 0.7236], ["O", 0.2301, 0.1941, 0.7099], ["Er", 0.0357, 0.9963, 0.8601], ["Er", 0.927, 0.5969, 0.8777], ["O", 0.7743, 0.1044, 0.8977], ["Er", 0.1965, 0.9468, 0.7172], ["O", 0.8375, 0.6921, 0.963], ["O", 0.1903, 0.8192, 0.6407], ["O", 0.6518, 0.82, 0.6388], ["O", 0.7239, 0.5385, 0.7266]]}, "structure_after_r2scan": {"lattice_angstrom": [[9.228, 5.328, 0.0], [-9.228, 5.328, 0.0], [0.0, 0.0, 45.402]], "sites_fractional": [["Si", 0.0045, 0.5051, 0.6026], ["Si", 0.1734, 0.8311, 0.6051], ["Si", 0.9981, 0.9946, 0.6056], ["Si", 0.1667, 0.3335, 0.6047], ["Si", 0.336, 0.6688, 0.6035], ["Si", 0.3391, 0.1659, 0.6047], ["Si", 0.5013, 0.5013, 0.6033], ["Si", 0.6662, 0.8303, 0.6033], ["Si", 0.5033, 0.9999, 0.604], ["Si", 0.6664, 0.3307, 0.6033], ["Si", 0.833, 0.6632, 0.6042], ["Si", 0.8317, 0.1618, 0.6034], ["C", 0.1708, 0.6677, 0.5891], ["C", 0.3357, 0.999, 0.5906], ["C", 0.1675, 0.1644, 0.5922], ["C", 0.3332, 0.4998, 0.5902], ["C", 0.502, 0.8341, 0.5896], ["C", 0.5011, 0.334, 0.5898], ["C", 0.6689, 0.6657, 0.5897], ["C", 0.8342, 0.9969, 0.5901], ["C", 0.6673, 0.1652, 0.5897], ["C", 0.8335, 0.4986, 0.5902], ["C", 0.0031, 0.8305, 0.5915], ["C", 0.9997, 0.3329, 0.5907], ["Si", 0.1677, 0.6672, 0.5479], ["Si", 0.3335, 0.9996, 0.5486], ["Si", 0.1667, 0.166, 0.5492], ["Si", 0.3329, 0.4999, 0.5484], ["Si", 0.5003, 0.8338, 0.5481], ["Si", 0.5, 0.3335, 0.5483], ["Si", 0.6672, 0.6664, 0.5481], ["Si", 0.8334, 0.9991, 0.5484], ["Si", 0.6664, 0.166, 0.5482], ["Si", 0.8329, 0.4997, 0.5483], ["Si", 0.0008, 0.8328, 0.549], ["Si", 0.9999, 0.3333, 0.5485], ["C", 0.1667, 0.5, 0.5344], ["C", 0.3333, 0.8333, 0.5344], ["C", 0.1667, 1.0, 0.5344], ["C", 0.3333, 0.3333, 0.5344], ["C", 0.5, 0.6667, 0.5344], ["C", 0.5, 0.1667, 0.5344], ["C", 0.6667, 0.5, 0.5344], ["C", 0.8333, 0.8333, 0.5344], ["C", 0.6667, 1.0, 0.5344], ["C", 0.8333, 0.3333, 0.5344], ["C", 0.0, 0.6667, 0.5344], ["C", 0.0, 0.1667, 0.5344], ["Si", 0.1667, 0.5, 0.4927], ["Si", 0.3333, 0.8333, 0.4927], ["Si", 0.1667, 1.0, 0.4927], ["Si", 0.3333, 0.3333, 0.4927], ["Si", 0.5, 0.6667, 0.4927], ["Si", 0.5, 0.1667, 0.4927], ["Si", 0.6667, 0.5, 0.4927], ["Si", 0.8333, 0.8333, 0.4927], ["Si", 0.6667, 1.0, 0.4927], ["Si", 0.8333, 0.3333, 0.4927], ["Si", 0.0, 0.6667, 0.4927], ["Si", 0.0, 0.1667, 0.4927], ["C", 0.1667, 0.6667, 0.4788], ["C", 0.3333, 0.0, 0.4788], ["C", 0.1667, 0.1667, 0.4788], ["C", 0.3333, 0.5, 0.4788], ["C", 0.5, 0.8333, 0.4788], ["C", 0.5, 0.3333, 0.4788], ["C", 0.6667, 0.6667, 0.4788], ["C", 0.8333, 0.0, 0.4788], ["C", 0.6667, 0.1667, 0.4788], ["C", 0.8333, 0.5, 0.4788], ["C", 0.0, 0.8333, 0.4788], ["C", 0.0, 0.3333, 0.4788], ["Si", 0.1667, 0.6667, 0.4372], ["Si", 0.3333, 0.0, 0.4372], ["Si", 0.1667, 0.1667, 0.4372], ["Si", 0.3333, 0.5, 0.4372], ["Si", 0.5, 0.8333, 0.4372], ["Si", 0.5, 0.3333, 0.4372], ["Si", 0.6667, 0.6667, 0.4372], ["Si", 0.8333, 0.0, 0.4372], ["Si", 0.6667, 0.1667, 0.4372], ["Si", 0.8333, 0.5, 0.4372], ["Si", 0.0, 0.8333, 0.4372], ["Si", 0.0, 0.3333, 0.4372], ["C", 1.0, 0.5, 0.4235], ["C", 0.1667, 0.8333, 0.4235], ["C", 0.0, 0.0, 0.4235], ["C", 0.1667, 0.3333, 0.4235], ["C", 0.3333, 0.6667, 0.4235], ["C", 0.3333, 0.1667, 0.4235], ["C", 0.5, 0.5, 0.4235], ["C", 0.6667, 0.8333, 0.4235], ["C", 0.5, 1.0, 0.4235], ["C", 0.6667, 0.3333, 0.4235], ["C", 0.8333, 0.6667, 0.4235], ["C", 0.8333, 0.1667, 0.4235], ["Si", 1.0, 0.5, 0.3818], ["Si", 0.1667, 0.8333, 0.3818], ["Si", 0.0, 0.0, 0.3818], ["Si", 0.1667, 0.3333, 0.3818], ["Si", 0.3333, 0.6667, 0.3818], ["Si", 0.3333, 0.1667, 0.3818], ["Si", 0.5, 0.5, 0.3818], ["Si", 0.6667, 0.8333, 0.3818], ["Si", 0.5, 1.0, 0.3818], ["Si", 0.6667, 0.3333, 0.3818], ["Si", 0.8333, 0.6667, 0.3818], ["Si", 0.8333, 0.1667, 0.3818], ["C", 0.1667, 0.6667, 0.3679], ["C", 0.3333, 0.0, 0.3679], ["C", 0.1667, 0.1667, 0.3679], ["C", 0.3333, 0.5, 0.3679], ["C", 0.5, 0.8333, 0.3679], ["C", 0.5, 0.3333, 0.3679], ["C", 0.6667, 0.6667, 0.3679], ["C", 0.8333, 0.0, 0.3679], ["C", 0.6667, 0.1667, 0.3679], ["C", 0.8333, 0.5, 0.3679], ["C", 0.0, 0.8333, 0.3679], ["C", 0.0, 0.3333, 0.3679], ["H", 0.1667, 0.6667, 0.3443], ["H", 0.3333, 0.0, 0.3443], ["H", 0.1667, 0.1667, 0.3443], ["H", 0.3333, 0.5, 0.3443], ["H", 0.5, 0.8333, 0.3443], ["H", 0.5, 0.3333, 0.3443], ["H", 0.6667, 0.6667, 0.3443], ["H", 0.8333, 0.0, 0.3443], ["H", 0.6667, 0.1667, 0.3443], ["H", 0.8333, 0.5, 0.3443], ["H", 0.0, 0.8333, 0.3443], ["H", 0.0, 0.3333, 0.3443], ["Si", 0.9991, 0.4993, 0.9979], ["Si", 0.166, 0.8329, 0.9983], ["Si", 0.9995, 0.0018, 0.9994], ["Si", 0.1628, 0.3326, 0.0023], ["Si", 0.3361, 0.6714, 0.9992], ["Si", 0.3288, 0.1684, 0.0009], ["Si", 0.4945, 0.4979, 0.0003], ["Si", 0.6655, 0.8309, 1.0], ["Si", 0.4973, 0.0044, 0.0007], ["Si", 0.6651, 0.3352, 0.998], ["Si", 0.8344, 0.6707, 0.9994], ["Si", 0.8272, 0.1619, 0.9988], ["C", 0.1663, 0.6667, 0.0127], ["C", 0.3297, 0.0012, 0.0135], ["C", 0.1636, 0.1664, 0.0147], ["C", 0.3313, 0.5017, 0.0139], ["C", 0.5011, 0.8371, 0.0134], ["C", 0.4983, 0.3337, 0.0136], ["C", 0.6636, 0.6638, 0.0133], ["C", 0.8319, 0.9987, 0.0133], ["C", 0.6663, 0.1695, 0.0133], ["C", 0.8331, 0.5017, 0.012], ["C", 0.0006, 0.8357, 0.0132], ["C", 0.9943, 0.3307, 0.013], ["Si", 0.1664, 0.6666, 0.0547], ["Si", 0.3323, 1.0, 0.0552], ["Si", 0.1659, 0.1659, 0.0559], ["Si", 0.3332, 0.5006, 0.0555], ["Si", 0.5002, 0.8341, 0.0552], ["Si", 0.5, 0.3334, 0.0553], ["Si", 0.6659, 0.6657, 0.0552], ["Si", 0.8331, 0.9998, 0.0551], ["Si", 0.6671, 0.1675, 0.055], ["Si", 0.8334, 0.5002, 0.0545], ["Si", 0.0003, 0.8338, 0.055], ["Si", 0.9983, 0.3326, 0.0551], ["C", 0.1667, 0.5, 0.0692], ["C", 0.3333, 0.8333, 0.0692], ["C", 0.1667, 1.0, 0.0692], ["C", 0.3333, 0.3333, 0.0692], ["C", 0.5, 0.6667, 0.0692], ["C", 0.5, 0.1667, 0.0692], ["C", 0.6667, 0.5, 0.0692], ["C", 0.8333, 0.8333, 0.0692], ["C", 0.6667, 1.0, 0.0692], ["C", 0.8333, 0.3333, 0.0692], ["C", 0.0, 0.6667, 0.0692], ["C", 0.0, 0.1667, 0.0692], ["Si", 0.1667, 0.5, 0.1109], ["Si", 0.3333, 0.8333, 0.1109], ["Si", 0.1667, 1.0, 0.1109], ["Si", 0.3333, 0.3333, 0.1109], ["Si", 0.5, 0.6667, 0.1109], ["Si", 0.5, 0.1667, 0.1109], ["Si", 0.6667, 0.5, 0.1109], ["Si", 0.8333, 0.8333, 0.1109], ["Si", 0.6667, 1.0, 0.1109], ["Si", 0.8333, 0.3333, 0.1109], ["Si", 0.0, 0.6667, 0.1109], ["Si", 0.0, 0.1667, 0.1109], ["C", 0.1667, 0.6667, 0.1248], ["C", 0.3333, 0.0, 0.1248], ["C", 0.1667, 0.1667, 0.1248], ["C", 0.3333, 0.5, 0.1248], ["C", 0.5, 0.8333, 0.1248], ["C", 0.5, 0.3333, 0.1248], ["C", 0.6667, 0.6667, 0.1248], ["C", 0.8333, 0.0, 0.1248], ["C", 0.6667, 0.1667, 0.1248], ["C", 0.8333, 0.5, 0.1248], ["C", 0.0, 0.8333, 0.1248], ["C", 0.0, 0.3333, 0.1248], ["Si", 0.1667, 0.6667, 0.1664], ["Si", 0.3333, 0.0, 0.1664], ["Si", 0.1667, 0.1667, 0.1664], ["Si", 0.3333, 0.5, 0.1664], ["Si", 0.5, 0.8333, 0.1664], ["Si", 0.5, 0.3333, 0.1664], ["Si", 0.6667, 0.6667, 0.1664], ["Si", 0.8333, 0.0, 0.1664], ["Si", 0.6667, 0.1667, 0.1664], ["Si", 0.8333, 0.5, 0.1664], ["Si", 0.0, 0.8333, 0.1664], ["Si", 0.0, 0.3333, 0.1664], ["C", 1.0, 0.5, 0.1801], ["C", 0.1667, 0.8333, 0.1801], ["C", 0.0, 0.0, 0.1801], ["C", 0.1667, 0.3333, 0.1801], ["C", 0.3333, 0.6667, 0.1801], ["C", 0.3333, 0.1667, 0.1801], ["C", 0.5, 0.5, 0.1801], ["C", 0.6667, 0.8333, 0.1801], ["C", 0.5, 1.0, 0.1801], ["C", 0.6667, 0.3333, 0.1801], ["C", 0.8333, 0.6667, 0.1801], ["C", 0.8333, 0.1667, 0.1801], ["Si", 1.0, 0.5, 0.2218], ["Si", 0.1667, 0.8333, 0.2218], ["Si", 0.0, 0.0, 0.2218], ["Si", 0.1667, 0.3333, 0.2218], ["Si", 0.3333, 0.6667, 0.2218], ["Si", 0.3333, 0.1667, 0.2218], ["Si", 0.5, 0.5, 0.2218], ["Si", 0.6667, 0.8333, 0.2218], ["Si", 0.5, 1.0, 0.2218], ["Si", 0.6667, 0.3333, 0.2218], ["Si", 0.8333, 0.6667, 0.2218], ["Si", 0.8333, 0.1667, 0.2218], ["C", 0.1667, 0.6667, 0.2357], ["C", 0.3333, 0.0, 0.2357], ["C", 0.1667, 0.1667, 0.2357], ["C", 0.3333, 0.5, 0.2357], ["C", 0.5, 0.8333, 0.2357], ["C", 0.5, 0.3333, 0.2357], ["C", 0.6667, 0.6667, 0.2357], ["C", 0.8333, 0.0, 0.2357], ["C", 0.6667, 0.1667, 0.2357], ["C", 0.8333, 0.5, 0.2357], ["C", 0.0, 0.8333, 0.2357], ["C", 0.0, 0.3333, 0.2357], ["H", 0.1667, 0.6667, 0.2593], ["H", 0.3333, 0.0, 0.2593], ["H", 0.1667, 0.1667, 0.2593], ["H", 0.3333, 0.5, 0.2593], ["H", 0.5, 0.8333, 0.2593], ["H", 0.5, 0.3333, 0.2593], ["H", 0.6667, 0.6667, 0.2593], ["H", 0.8333, 0.0, 0.2593], ["H", 0.6667, 0.1667, 0.2593], ["H", 0.8333, 0.5, 0.2593], ["H", 0.0, 0.8333, 0.2593], ["H", 0.0, 0.3333, 0.2593], ["Er", 0.6991, 0.7996, 0.807], ["Er", 0.0999, 0.0121, 0.7753], ["O", 0.6585, 0.3207, 0.6393], ["O", 0.5233, 0.3188, 0.6885], ["Er", 0.7164, 0.1792, 0.8555], ["O", 0.4976, 0.5142, 0.6395], ["O", 0.4032, 0.5345, 0.6888], ["O", 0.7809, 0.8112, 0.6903], ["Er", 0.1836, 0.5568, 0.9345], ["Er", 0.7392, 0.9859, 0.6771], ["Er", 0.482, 0.0552, 0.7919], ["O", 0.4344, 0.8532, 0.7614], ["Er", 0.8257, 0.7555, 0.7349], ["Al", 0.0153, 0.7103, 0.7952], ["Al", 0.1, 0.2427, 0.8302], ["O", 0.0054, 0.0123, 0.9625], ["O", 0.5942, 0.5652, 0.817], ["O", 0.1545, 0.2076, 0.8649], ["Er", 0.7487, 0.4713, 0.6782], ["O", 0.9376, 0.2504, 0.8286], ["O", 0.7027, 0.0267, 0.7239], ["O", 0.6638, 0.82, 0.9638], ["O", 0.4852, 0.0192, 0.9052], ["O", 0.6257, 0.7951, 0.9063], ["Al", 0.0767, 0.1512, 0.7211], ["O", 0.6515, 0.3307, 0.9622], ["O", 0.1752, 0.6516, 0.8934], ["O", 0.8901, 0.7975, 0.7864], ["O", 0.4336, 0.6905, 0.8105], ["O", 0.4948, 0.0178, 0.9647], ["O", 0.0067, 0.4926, 0.962], ["O", 0.2268, 0.5588, 0.7616], ["Er", 0.3358, 0.8743, 0.8746], ["O", 0.0156, 0.5246, 0.6386], ["O", 0.2508, 0.3857, 0.8089], ["O", 0.5096, 0.8122, 0.6855], ["O", 0.8279, 0.1515, 0.6393], ["O", 0.4773, 0.4877, 0.9628], ["O", 0.8467, 0.6763, 0.9059], ["Al", 0.243, 0.3986, 0.7694], ["O", 0.2341, 0.7374, 0.694], ["Er", 0.9818, 0.5468, 0.7371], ["Al", 0.3803, 0.859, 0.6685], ["Al", 0.4167, 0.5305, 0.8266], ["O", 0.0683, 0.7706, 0.7536], ["O", 0.6662, 0.2572, 0.8118], ["O", 0.3214, 0.0861, 0.7638], ["Er", 0.9746, 0.3292, 0.666], ["O", 0.5065, 0.005, 0.641], ["O", 0.3516, 0.6856, 0.64], ["Er", 0.9823, 0.1622, 0.9322], ["Er", 0.6612, 0.648, 0.9341], ["O", 0.4901, 0.0121, 0.8404], ["O", 0.8937, 0.3191, 0.7413], ["Al", 0.3187, 0.3388, 0.9456], ["O", 0.9089, 0.5169, 0.7878], ["O", 0.1066, 0.2248, 0.758], ["O", 0.9762, 0.1729, 0.6942], ["Al", 0.7735, 0.9255, 0.8869], ["Er", 0.8426, 0.2676, 0.787], ["Al", 0.4912, 0.667, 0.6594], ["Er", 0.4849, 0.1801, 0.9353], ["O", 0.9473, 0.9779, 0.9032], ["O", 0.6972, 0.0174, 0.7883], ["O", 0.7875, 0.4049, 0.8634], ["O", 0.0724, 0.0756, 0.8168], ["O", 0.0153, 0.78, 0.6863], ["O", 0.8311, 0.658, 0.6413], ["Er", 0.0178, 0.8481, 0.9333], ["O", 0.402, 0.02, 0.6888], ["O", 0.1448, 0.8853, 0.8844], ["O", 0.1647, 0.8335, 0.9624], ["O", 0.9683, 0.5074, 0.6901], ["O", 0.4018, 0.4472, 0.7497], ["O", 0.1632, 0.3368, 0.6411], ["Er", 0.4586, 0.2832, 0.7352], ["O", 0.815, 0.1394, 0.962], ["O", 0.6359, 0.7674, 0.7528], ["O", 0.9788, 0.973, 0.6416], ["Al", 0.313, 0.7138, 0.7871], ["O", 0.166, 0.3265, 0.9659], ["Er", 0.3306, 0.3232, 0.669], ["O", 0.794, 0.896, 0.8499], ["Al", 0.0854, 0.6709, 0.6681], ["O", 0.3896, 0.4933, 0.8634], ["O", 0.9488, 0.6963, 0.8347], ["O", 0.3995, 0.3117, 0.9121], ["Al", 0.6251, 0.9272, 0.7549], ["O", 0.2059, 0.777, 0.8036], ["Al", 0.9043, 0.8189, 0.6638], ["Er", 0.7431, 0.4838, 0.8225], ["O", 0.3636, 0.1733, 0.6407], ["O", 0.3232, 0.1851, 0.964], ["Al", 0.2943, 0.3472, 0.8856], ["O", 0.0144, 0.9707, 0.731], ["O", 0.7161, 0.2332, 0.6865], ["O", 0.198, 0.3673, 0.9157], ["O", 0.6067, 0.2002, 0.7517], ["Al", 0.5214, 0.1702, 0.6646], ["Er", 0.4183, 0.6502, 0.7268], ["Er", 0.615, 0.9582, 0.9357], ["O", 0.3507, 0.6792, 0.9632], ["Al", 0.7259, 0.2019, 0.7243], ["O", 0.2494, 0.1836, 0.7086], ["Er", 0.0278, 0.9584, 0.8581], ["Er", 0.9662, 0.6177, 0.8779], ["O", 0.7813, 0.092, 0.8975], ["Er", 0.2032, 0.9245, 0.7152], ["O", 0.8377, 0.691, 0.9634], ["O", 0.1918, 0.8186, 0.6413], ["O", 0.6529, 0.8149, 0.6394], ["O", 0.7735, 0.5367, 0.7252]]}, "definitions": "The barrier for holes is the channel's valence edge less the insulator's, and that for electrons is the insulator's conduction edge less the channel's. By our own rule, the glass's valence edge passes over one filled level for every 20 anions, which in oxides usually puts it 0.2 to 0.7 eV under the highest, and with nitrogen can put it further. Its conduction edge passes over up to as many empty levels that are spread over fewer than ten atoms.", "run_times": ["r²SCAN and HSE06 on the channel's crystal in our DFT code (8 atoms): 8 s on 16 vCPUs (Intel Xeon).", "melt, quench and vibrations of the glass with PET-MAD, 6 runs (105 atoms): 2,084 to 3,190 s each on 4 vCPUs (AMD EPYC).", "r²SCAN relaxation of the glass in our DFT code, 6 runs (105 atoms): 154 to 418 s each on 16 vCPUs (Intel Xeon).", "levels of the glass in our DFT code, once with HSE06 and twice with dielectric-dependent PBE0, 6 runs (105 atoms): 184 to 761 s each on 16 vCPUs (AMD EPYC, Intel Xeon).", "melt and quench of the insulator on the channel with PET-MAD, 10 runs (280 atoms): 566 to 3,637 s each on 16 vCPUs (AMD EPYC, Intel Xeon).", "r²SCAN relaxation of the stack in our DFT code, 10 runs (376 atoms): 188 to 374 s each on 16 vCPUs (AMD EPYC, Intel Xeon)."]}